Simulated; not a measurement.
{"formula": "Ru2MnAl", "space_group": "Fm-3m", "property": "magnetocrystalline anisotropy and orbital moments", "method": {"name": "r²SCAN with spin–orbit coupling, in the projected form, by second variation, summed by tetrahedra", "program": "dft", "known_error": "On 20 ferromagnetic metals in our tests, given their measured structures and orders, it had the measured easy direction for 16 and the anisotropy constant within a factor of two for 10, but another order can reverse its sign. r²SCAN has no unique form for spins that can tilt. On 60 random magnets with small cells, in the DFT code but with smearing, older PAW data and coarser k-meshes, the spin–orbit part in its multicollinear form, which we trust less, differed from the projected form's by a median of 21%, and had the other sign for 6. In the projected form, second variation came within 10% of self-consistent runs for 56 of the 58 of those that had both."}, "notes": ["In the calculated order, spins are opposed in half of the Mn–Mn pairs at 4.20 Å and in all at 5.95 Å. The real crystal's pattern can be another.", "The anisotropy is for 0 K, and includes the dipolar energy. We haven't tested the orbital moments against measurements.", "The remaining notes are on the crystal's structure and ground state.", "r²SCAN can give a metal moments that are too large, or that the real one lacks, and can choose the wrong order."], "structure": {"cell": {"a": 5.946}, "sites": [["Ru", "8c", 0.25, 0.25, 0.25], ["Mn", "4a", 0, 0, 0], ["Al", "4b", 0.5, 0.5, 0.5]], "relaxed_in": "r²SCAN", "starting_structure": "a calculated one from the Open Quantum Materials Database"}, "values": {"anisotropy_constant_MJ_per_m3": -0.47, "anisotropy_energy_meV_per_magnetic_atom": -0.15, "easy_plane_at_right_angles_to": "[1 1 −1]", "direction_is_clear_of_the_k_point_error": true, "orbital_moments_μB": {"spins along [1 1 −1]": {"Ru": 0.013, "Mn": 0.023}, "spins along [1 −1 0]": {"Ru": 0.007, "Mn": 0.026}}}, "ground_state": {"method": "r²SCAN", "program": "dft", "energy_above_hull_meV_per_atom": 0, "magnetic_order": "antiferromagnetic"}, "notes_on_the_results": {"notes": ["Spin–orbit coupling is added to the collinear state by second variation. In r²SCAN the spin moments within atomic spheres are Ru ±0.05, Mn ±2.96 μB.", "The spins lie in the plane at right angles to [1 1 −1]. Along [1 1 −1] they cost 0.154 meV per magnetic atom more, so K = −0.47 MJ/m³, to within about 0.01 from the k-points and how they are summed. The order has less symmetry than the crystal, and this is for the domain whose spins are reversed by the shortest step along [110] and kept by that along [011].", "In meV per magnetic atom, the energy along [1 −1 0] less that along [1 1 −1] is made of −0.108 from spin–orbit coupling in second variation with smearing, −0.005 from removing the smearing and −0.041 from the dipolar fields between the atoms (without a sample's shape). Half the change in each element's spin–orbit energy is Ru −0.090, Mn −0.012, Al +0.001. That splits what two elements cause together equally between them, and would add up to the first part if second order were exact.", "Orbital moments are means over a site's atoms, projected on orthogonalised (Löwdin) atomic orbitals, in second variation, and positive where parallel to the atom's spin.", "The dipolar part is summed over the spin density of the run without spin–orbit coupling. It leaves out each atom's field on itself, taking an atom to be all the points that lie nearest to it.", "In its projected form, r²SCAN sees the spin density only along the direction that is being tested, so a tilt of the spins away from that direction has no exchange field.", "The finest k-mesh has 3,136 points. The directions' energies are summed on it by tetrahedra, which have no smearing but converge more slowly with the k-mesh. The density, the spin and orbital moments and the elements' shares have a Gaussian smearing of 0.1 eV. The PAW data and the cutoff, of 528 eV, are the defaults of the DFT code."]}, "run_times": {"this_property": ["r²SCAN single point (8 atoms, 392 k-points, spin-polarised): 13 s on 4 vCPUs (Intel Xeon).", "NumPy and SciPy, dipolar sum over the spin density: 3 s on 4 vCPUs (Intel Xeon).", "r²SCAN single point with force-theorem magnetic anisotropy, continued from the converged state, 2 runs (8 atoms, 392 k-points, spin-polarised): 47 s and 2.6 min (3,136-point k-mesh for the non-self-consistent bands) on 4 vCPUs (Intel Xeon).", "Together these used 14 vCPU-minutes."]}}